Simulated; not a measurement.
{"formula": "Ti4MoAu3", "space_group": "P4/mmm", "property": "electric field gradients and quadrupole couplings", "method": {"name": "r²SCAN", "program": "dft", "known_error": "These runs use the DFT code's usual PAW data, as the ground state did."}, "notes": ["The gradients are for atoms at rest. Vzz is the tensor's principal value of largest size. A coupling is the size of eQVzz/h, for the isotope's tabulated quadrupole moment Q (Stone, IAEA, INDC(NDS)-0833, 2021). A site's number counts its element's sites in the structure's order.", "Spin–orbit coupling is left out, which can move the gradients at and beside Au. In our tests it moved some heavy elements' by next to nothing, and Bi's in Bi₂Se₃ by over half.", "The gradients are those of the magnetic state, whose order, uneven filling of the orbitals or slight distortion can give a site a gradient or an asymmetry that the structure's symmetry forbids. Where it makes a site's atoms differ, the largest is given. An NQR line leaves out the hyperfine field of that order, which would split it.", "The remaining notes are on the crystal's structure and ground state.", "r²SCAN can give a metal moments that are too large, or that the real one lacks, and can choose the wrong order."], "caution": "Some of these results are doubtful; see the notes after them.", "structure": {"cell": {"a": 3.175, "c": 13.338}, "sites": [["Ti", "2g", 0, 0, 0.1108], ["Ti", "2g", 0, 0, 0.3702], ["Mo", "1c", 0.5, 0.5, 0], ["Au", "1d", 0.5, 0.5, 0.5], ["Au", "2h", 0.5, 0.5, 0.237]], "relaxed_in": "r²SCAN", "starting_structure": "a calculated one from the Alexandria database"}, "values": {"sites": {"Ti1": {"Vzz_1e21_V_per_m2": 1.19, "asymmetry": 0.0, "isotope": "49Ti", "quadrupole_coupling_size_MHz": 7.12, "highest_NQR_line_MHz": 1.53}, "Ti2": {"Vzz_1e21_V_per_m2": 1.71, "asymmetry": 0.0, "isotope": "49Ti", "quadrupole_coupling_size_MHz": 10.2, "highest_NQR_line_MHz": 2.19}, "Mo": {"Vzz_1e21_V_per_m2": 11.3, "asymmetry": 0.0, "isotope": "95Mo", "quadrupole_coupling_size_MHz": 6.0, "highest_NQR_line_MHz": 1.8}, "Au1": {"Vzz_1e21_V_per_m2": -0.82, "asymmetry": 0.0, "Vzz_axis": "along c", "isotope": "197Au", "quadrupole_coupling_size_MHz": 10.8, "highest_NQR_line_MHz": 5.39}, "Au2": {"Vzz_1e21_V_per_m2": -16.6, "asymmetry": 0.0, "Vzz_axis": "along c", "isotope": "197Au", "quadrupole_coupling_size_MHz": 220, "highest_NQR_line_MHz": 110}}}, "ground_state": {"method": "r²SCAN", "program": "dft", "energy_above_hull_meV_per_atom": 53, "magnetic_order": "ferromagnetic"}, "notes_on_the_results": {"notes": ["By Löwdin's projections in the DFT code, Au1's d orbitals hold 9.60 electrons, and dxy + dx²−y² − (dxz + dyz)/2 − dz² is +0.01, with z along the axis of Vzz; Au2's d orbitals hold 9.58 electrons, and dxy + dx²−y² − (dxz + dyz)/2 − dz² is +0.03, with z along the axis of Vzz. These counts move charge from anions to cations, so they compare only between sites with like neighbours, and to about 0.03 electron. A positive imbalance makes Vzz more positive, but uneven p orbitals, which aren't counted, often outweigh it.", "The gradient at Au1 and Au2 is less sure than the known error says. Those of linear gold(I) were 11 to 38% too small, and those of square-planar gold(III) up to 1.9 mm/s off, most of all where the measured one is near zero.", "At Ti1, Ti2 and Mo, a coarser mesh of k-points may change the gradient by up to a quarter, or by 0.04 × 10²¹ V/m² where it is small."]}, "run_times": {"this_property": ["r²SCAN single point with electric field gradients (8 atoms, 2,888 k-points, spin-polarised): 32 s on 16 vCPUs (Intel Xeon).", "r²SCAN single point with electric field gradients on a coarser k-mesh as a check (8 atoms, 1,350 k-points, spin-polarised): 4.5 min on 4 vCPUs (Intel Xeon).", "r²SCAN single point (8 atoms, 676 k-points, spin-polarised): 2.0 min on 4 vCPUs (Intel Xeon).", "Together these used 34 vCPU-minutes."]}}